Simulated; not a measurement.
{"film": "amorphous In₂O₃", "defect": "one F in place of an O", "series": "F atoms in place of O in amorphous In₂O₃, from site to site", "method": "Plane-wave PAW DFT in our DFT code, at the one k-point (¼, ¼, ¼) and at the film's own fixed lattice. r²SCAN found the structures, with the middle of a smooth cutoff at 330 eV in the searches and then at 540 eV. HSE06, DD-PBE0 and HISS are single points at those structures, at 510 eV. DD-PBE0 has 1/ε∞ = 0.243 of exact exchange, by the film's calculated ε∞, and HISS is a double range-separated hybrid. An even number of electrons was relaxed without spin, and then tested for a lower magnetic state in r²SCAN, but not in the hybrids. \"HSE06, relaxed\" is no single point, but has each structure converged again in HSE06. At each charge DFT relaxed starting structures about the site. Where a first round of those gave a form of the wanted sort, with an even number of electrons, a learned potential proposed more. The lowest form of that sort was taken, which needn't be the lowest in the cell. Where hops were searched, it then settled, step by step, into any lower minimum that it reaches with its charge kept, either over less than 0.2 eV or, if that minimum is no hop away, by a way no higher than its lowest hop. The film wasn't annealed about it. At +1 it's the ion F⁻ at the chosen O's site, or within 2.5 Å of it. At −1, r²SCAN searched for a form that traps two further electrons on metals, of which one lies within 4.2 Å of that site or of the ion. Where there is none, or the level (+1/−1) lies over the conduction edge, it's a shallow donor as far as this search shows, and any such trap is at most metastable. Its starts had the ion at or beside its site, so that form and level are for an ion that has had no time to diffuse away. Parting into a neutral vacancy and a distant ion is often lower, and is estimated apart, where both were calculated. That adds the vacancy's formation energy to that of the added ion that is its cell's lowest in r²SCAN, with no interaction or barrier. Charge 0 wasn't searched, since all three traps of one electron that we tested gave it to the band in a larger cell. A formation energy has the Fermi level at the same method's conduction edge, counts F from ½F₂ and O from ½O₂ at rest, and has Kumagai and Oba's correction for a charge's images. A level (q/q′) is the Fermi level at which those charges' lowest forms tie. Unless they say otherwise, levels are counted from the same method's conduction edge in the perfect cell, with its atoms at rest, so a positive one is in the band. The valence edge is that cell's highest filled level, and a level under it means that the holes would rather be in the band. Two charges' forms may lie at different places, and what is calculated from both then includes the energy of that move. The edges are from a 2×2×2 mesh through Γ. Electrons that spread over more than a quarter of the atoms are the band's, and give no value. Atoms' charges and spins, lengths and harmonic wavenumbers are r²SCAN's, the last with all but the defect's own atoms held. A free energy adds the ideal gases, those atoms' modes and an O₂'s spin states, less the chosen O's three modes for each O of the film that those atoms include or replace, and no other change in the film's vibrations or edges. To see whether the glass itself had relaxed, each of r²SCAN's forms was undone and relaxed, which can miss a gain. A form one hop away wasn't, and may include one. It's the end of a hop that was recorded, and others may end lower. In, Ga and Zn count as bonded to O, F or N within 2.65, 2.35 and 2.5 Å, and to Cl within 0.35 more. Two anions are bonded within 2.1 Å, or 2.3 with Cl. A metal's count of O leaves out an added O₂. Its bond to O is broken or made if it passes that length by 0.15 Å on both sides. Coordinates are in Å from the middle of the defect's anions, or from the O that has most of a lone hole, as are a form's distances to the chosen site and to other forms. The film's change leaves out any atom that is added or taken out, with its bonds.", "film's_making": "The film is modelled by 7 cubic, periodic and stoichiometric cells of 180 atoms, with no surface and no hydrogen of their own. A learned potential cooled each from a melt, at 30 K/ps from 1,900 to 700 K, at no pressure. Most compositions were cooled more slowly, but those like this one then tend to crystallise. 5 more of this film's cells were dropped for beginning to crystallise. r²SCAN relaxed the cells to zero pressure, though a cube keeps a shear stress of about 1 GPa, and aged them: it put a vacancy (neutral, and +2) or a proton at each O, or a hydride beside each metal atom, relaxed, undid that and relaxed again, and kept any form that was over 0.04 eV lower with no O–O or metal–metal bond. A wider search can still find lower ones. A sputtered or ALD film isn't made so, and its structure may differ.", "known_errors": "At 30 sites of ten such defects in three compositions, r²SCAN's search was repeated with up to twice the starts and other random shakes. Of their 55 forms, 51 kept their energy within 0.05 eV. The other four differed by 0.3 to 0.5 eV (20 to 35% of r²SCAN's mean gap), two each way, so a search can miss a lower form. The two that fell were among the five traps beside F or Cl, so the level (+1/−1) may well be too high, there by 0.15 eV. In cells four times as large, relaxed again in r²SCAN at the lower cutoff and with no new search, 55 formation energies moved by 0.13 eV, and 39 levels by 0.12 (root mean squares; both about 9% of that gap). Those of charged added O, of two holes and of two trapped electrons moved by up to 0.5. At the same structures, 16 r²SCAN levels differed in VASP by 0.04 eV, and 47 formation energies by 0.08 (root mean squares; 3 and 6% of that gap). From each method's conduction edge, 27 two-electron levels of added O, and of N, F or Cl in an O's place, lay on average 0.60 eV higher in r²SCAN than in the RPA with G₀W₀'s edge, and 0.42 higher in HSE06 (20 and 14% of G₀W₀'s gap). DD-PBE0's and HISS's differed from the RPA's by 2 and 4% of it (root mean squares).", "lab_check": "No energy or level of this defect in an amorphous film was compared with a measurement, so those and their trends with composition are unchecked. In crystals, the enthalpies of making ZnF₂ and GaF₃ from their metals' oxides and F₂, with O₂ given off, were compared with measured ones, at 298 K and with r²SCAN's harmonic modes. HSE06's were 2.5% off (0.05 eV for each F; a root mean square), within our bar of 0.2 eV, r²SCAN's and DD-PBE0's 3%, and HISS's 6%. In crystalline In₂O₃ and ZnO, r²SCAN's search found no form that traps further electrons. That agrees with measured films of In₂O₃ and (Mg,Zn)O, in which F is a shallow donor, though most of their F gives no carrier. HSE06's gap of amorphous InGaZnO₄ is 21% under measured ones, and DD-PBE0's and HISS's are 8 to 9% over.", "cell": {"atoms": "In72 O108", "side_Å": 13.55, "film's_density_g/cm³": 6.77}, "site": "cell 2, site 78 (In3), an O that was chosen at random, apart from its cell's others", "that_O_in_the_perfect_film": {"its_metals_(and_how_many_O_each_has)": "In at 2.07 Å (5 O), In at 2.08 Å (6 O), In at 2.14 Å (6 O)", "Bader_charge_e": -1.32, "electron's_potential_energy_over_the_mean_at_O_eV": 0.48, "atoms_within_3.5_Å_of_it_xyz": "O 0.00 0.00 0.00; In -0.12 1.60 -1.32; In 0.97 -1.15 1.44; In -1.32 -1.36 -1.00; O -0.19 -2.82 0.41; O -1.58 0.41 -2.44; O 2.56 -1.60 0.14; O -2.90 -0.99 0.35; O -1.49 2.70 -0.23; O 1.55 2.65 -0.68; O -0.50 -0.89 3.05; O 1.98 0.53 2.51; In 2.24 2.06 1.16; O 0.08 -2.26 -2.35; O 0.95 0.85 -3.04"}, "cell's_gap_eV": {"r²SCAN": 1.09, "HSE06": 2.04, "DD-PBE0": 2.66, "HISS": 2.96, "HSE06, relaxed": 2.1}, "calculated_static_permittivity_in_the_correction": 15.9, "charges": [{"charge": "+1", "starting_structures": "25", "it_is": "a fluoride ion", "its_anions": [{"atom": "F", "its_metals_(and_how_many_O_each_has)": "In at 2.23 Å (5 O), In at 2.28 Å (5 O), In at 2.30 Å (5 O)", "Bader_charge_e": -0.81}], "from_the_chosen_site_Å": 0.15, "film's_change": {"furthest_move": "In by 0.33 Å", "bonds_made": "1 In–O"}, "atoms_within_3.5_Å_xyz": "F 0.00 0.00 0.00; In 0.94 -1.33 1.52; In -0.24 1.70 -1.50; In -1.42 -1.49 -1.02; O -1.62 0.25 -2.34; O -0.32 -2.82 0.48; O 2.39 -1.62 0.09; O -1.59 2.49 -0.18; O 1.49 2.51 -0.70; O -2.86 -1.02 0.40; In 2.17 1.93 1.15; O 1.91 0.38 2.49; O 0.89 0.70 -3.04; O -0.54 -1.00 3.06; O 0.04 -2.37 -2.30; O 0.06 2.46 2.46", "its_own_atoms'_wavenumbers_cm⁻¹": [351, 243, 170], "formation_energy_eV": {"r²SCAN": -2.1, "HSE06": -1.96, "DD-PBE0": -1.69, "HISS": -1.65, "HSE06, relaxed": -1.91}, "of_which_the_images'_correction_in_r²SCAN_eV": 0.08, "to_add_for_a_free_energy_eV": {"against": "1 bar of F₂ and 0.2 bar of O₂", "100 °C": -0.06, "250 °C": -0.09, "400 °C": -0.12}}, {"charge": "−1", "starting_structures": "27, of which 27 shared their charge with a band, or had no bond to hold it", "no_form": "r²SCAN found none here, and the hybrids weren't tried."}], "levels_from_the_conduction_edge_eV": "None was found: in r²SCAN no form kept further electrons at the defect, so there it's probably a shallow donor.", "formation_energy_of_this_site's_bare_vacancy,_before_any_settling_elsewhere,_by_charge_eV": {"+2": {"r²SCAN": 1.99, "HSE06": 2.04, "DD-PBE0": 2.6, "HISS": 3.11, "HSE06, relaxed": 2.11}, "0": {"r²SCAN": 3.36, "HSE06": 3.11, "DD-PBE0": 3.13, "HISS": 3.6, "HSE06, relaxed": 3.12}}, "energy_of_filling_it_from_½F₂,_with_electrons_at_the_conduction_edge_eV": {"from charge 0 to +1": {"r²SCAN": -5.46, "HSE06": -5.08, "DD-PBE0": -4.82, "HISS": -5.25, "HSE06, relaxed": -5.04}, "from charge +2 to +1": {"r²SCAN": -4.09, "HSE06": -4.0, "DD-PBE0": -4.29, "HISS": -4.76, "HSE06, relaxed": -4.02}}, "if_it_parts_into_that_vacancy_and_a_distant_ion": {"added_ions_compared_in_this_cell": 2, "formation_energy_of_the_lowest_at_−1_eV": {"r²SCAN": -3.33, "HSE06": -3.22, "DD-PBE0": -3.51, "HISS": -3.95, "HSE06, relaxed": -3.26}, "its_sum_with_the_neutral_vacancy's_eV": {"r²SCAN": 0.04, "HSE06": -0.11, "DD-PBE0": -0.37, "HISS": -0.35, "HSE06, relaxed": -0.13}, "level_(+1/−1)_with_that_sum,_from_the_conduction_edge_eV": {"r²SCAN": 1.07, "HSE06": 0.93, "DD-PBE0": 0.66, "HISS": 0.65, "HSE06, relaxed": 0.89}, "note": "The bare vacancy is shallow in r²SCAN, so the band may take its electrons."}, "note_on_the_runs": "A run of rough relaxations has up to four, with the time of all and the steps of the longest.", "run_times": ["rough r²SCAN relaxations of a search, in our DFT code, 16 runs (180 atoms): 98 to 2,810 s each on 4 vCPUs (AMD EPYC, Intel Xeon).", "relaxations with a learned potential, and not DFT (180 atoms): 7 s on one shared H100.", "r²SCAN relaxation and single point, in our DFT code, 2 runs (180 atoms): 180 to 481 s each on 8 vCPUs (AMD EPYC, Intel Xeon).", "single points in HSE06, DD-PBE0, HISS, with the search for lower states, in our DFT code (180 atoms): 42 s on one H100.", "HSE06 relaxation and single point, in our DFT code (180 atoms): 29 s on one H100.", "r²SCAN force constants by finite differences, in our DFT code, 2 runs (180 atoms): 344 to 501 s each on 8 vCPUs (AMD EPYC, Intel Xeon).", "the molecule F₂ in each method, with its modes, in our DFT code (2 atoms): 136 s on 8 vCPUs (AMD EPYC).", "the molecule O₂ in each method, in our DFT code (2 atoms): 53 s on one H200.", "rough r²SCAN relaxations of a search, in our DFT code (180 atoms): 54 s on 8 vCPUs (AMD EPYC).", "single points in HSE06, DD-PBE0, HISS, with the search for lower states, in our DFT code (180 atoms): 42 s on one H200.", "HSE06 relaxation and single point, in our DFT code (180 atoms): 24 s on one H200.", "single points in r²SCAN, HSE06, DD-PBE0, HISS, with the search for lower states, in our DFT code (180 atoms): 145 s on one H200.", "single points in HSE06, with the search for lower states, in our DFT code (180 atoms): 43 s on one H200."]}